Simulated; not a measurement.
{"formula": "Nb12O29", "space_group": "C2/m", "property": "vacancy", "of": {"defect": "O vacancy", "site": ["O", "2a", 0, 0, 0], "charge": 0}, "method": {"name": "r²SCAN supercell, relaxed in a fixed cell", "program": "dft", "known_error": "In 25 pure metals the vacancy's energy was 0.3 eV from the measured one on average and up to 1.1 eV off, and O's in twelve oxides 0.8 eV and up to 1.9; no alloy or metallic compound was checked, and of magnetic compounds only two oxides, whose O vacancies were 0.3 and 0.9 eV too high."}, "notes": ["It is in a ferromagnetic supercell of 123 atoms that repeats every 11.4 Å.", "In the compound the chemical potential of O is at most its element's, and wherever it is lower, the vacancy costs less by as much.", "An element's sites are numbered in the order in which the structure lists them.", "The remaining notes are on the crystal's structure and ground state.", "Without a U, r²SCAN can turn an insulating oxide or halide with moments into a metal.", "r²SCAN can give a metal moments that are too large, or that the real one lacks, and can choose the wrong order."], "caution": "The crystal's structure or ground state is in some doubt; see the notes after the results.", "values": {"formation_energy_with_its_atom_put_in_its_element_eV": 4.62, "the_same_with_no_atom_moved_eV": 6.43, "element_as": "O₂ molecules", "change_of_net_moment_muB": 1.9}, "structure": {"cell": {"a": 20.845, "b": 3.812, "c": 15.786, "beta": 113.1}, "sites": [["Nb", "4i", 0.0386, 0, 0.1305], ["Nb", "4i", 0.0669, 0, 0.6016], ["Nb", "4i", 0.1191, 0, 0.4032], ["Nb", "4i", 0.1447, 0, 0.871], ["Nb", "4i", 0.2228, 0, 0.1324], ["Nb", "4i", 0.3011, 0, 0.4002], ["O", "2a", 0, 0, 0], ["O", "4i", 0.031, 0, 0.4385], ["O", "4i", 0.0567, 0, 0.8672], ["O", "4i", 0.0771, 0, 0.2831], ["O", "4i", 0.0992, 0, 0.7235], ["O", "4i", 0.1377, 0, 0.1385], ["O", "4i", 0.1659, 0, 0.5729], ["O", "4i", 0.1895, 0, 0.0013], ["O", "4i", 0.2184, 0, 0.4163], ["O", "4i", 0.249, 0, 0.8586], ["O", "4i", 0.2704, 0, 0.2776], ["O", "4i", 0.3336, 0, 0.1396], ["O", "4i", 0.3664, 0, 0.5563], ["O", "4i", 0.4131, 0, 0.413], ["O", "4i", 0.4547, 0, 0.8508]], "relaxed_in": "r²SCAN", "starting_structure": "a calculated one from the Materials Project"}, "ground_state": {"method": "r²SCAN", "program": "dft", "energy_above_hull_meV_per_atom": 0, "magnetic_order": "ferromagnetic", "kind_of_order_is_decided_in_this_method": false}, "notes_on_the_results": {"notes": ["Of the sites that DFT relaxed, the cheapest is O1.", "Relaxing moves the nearest atoms: 2 Nb by 0.42 Å outwards.", "A learned potential (PET-OMat) gave DFT its first guesses, and found no other low minimum by pushing the atoms around this vacancy. From the undistorted crystal, DFT reached the same energy. Also relaxed: O15, 0.26 eV higher (its largest move is O's 0.24 Å); O8, 0.54 eV higher (its largest move is Nb's 0.42 Å); O5 from its first guess, 0.63 eV higher (its largest move is Nb's 0.68 Å and its shortest new contact is Nb–Nb at 2.58 Å); O3 from its first guess, 0.85 eV higher; O6, 0.87 eV higher; O3 from the undistorted crystal, 1.04 eV higher; O11, 1.09 eV higher; O14 from its first guess, 1.12 eV higher; O14 from the undistorted crystal, 1.15 eV higher; O7, 1.16 eV higher; O4 from the undistorted crystal, 1.22 eV higher; O4 from its first guess, 1.25 eV higher; and 4 more. That comparison is only on the relaxation's coarser k-points. Further sites were relaxed only with that potential, which puts O2 higher, though it can misrank them, but can't rule out O10 and O12.", "The remaining notes are on the crystal's structure and ground state.", "The magnetic order is undecided, since the lowest states are too close to rank with confidence.", "The ground state's Fermi level lies about 0.7 eV above a gap of about 2.2 eV, with 2 electrons between them for every 41 atoms."]}, "run_times": {"this_property": ["Choice of a supercell: 1 s on 16 vCPUs (AMD EPYC).", "The learned potential PET-OMat, relaxations of a supercell with a vacancy (122 atoms, 15 defect positions): 11 min on 16 vCPUs (AMD EPYC).", "r²SCAN relaxation in a fixed cell, 22 runs (12 k-points, spin-polarised): from 2.3 min (122 atoms, 7 steps) to 12 min (122 atoms, 6 steps) on 16 vCPUs, summing to 2.2 h.", "r²SCAN relaxation in a fixed cell (122 atoms, 12 k-points, spin-polarised, 8 steps): 12 s on one H100 GPU.", "r²SCAN single point, 12 runs (spin-polarised): from 82 s (41 atoms, 300 k-points) to 9.3 min (122 atoms, 100 k-points) on 16 vCPUs, summing to 49 min.", "r²SCAN single point (41 atoms, 36 k-points, spin-polarised): 3.4 min on 4 vCPUs (AMD EPYC 9R14).", "r²SCAN single point, 2 runs (122 atoms, 12 k-points, spin-polarised): 9 to 11 s each on one H100 GPU.", "Together these used 52 vCPU-hours and 31 s of an H100.", "Its runs, timed or not, include those on the perfect crystal, but not any shared ones behind its element's energy."]}}